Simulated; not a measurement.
{"formula": "Y12Co5Al", "space_group": "Immm", "property": "magnetic ground state among collinear orders", "method": {"name": "r²SCAN", "program": "dft", "known_error": "On metals of V to Ni other than oxides and halides in our tests, it told rightly whether a magnet has a net moment or is an antiferromagnet in 82 of 96, made strong magnets' net moments 14% too large on average, and gave moments to 13 of 22 that have no magnetic order. Its competing phases and elements may have used any of our builds. Put on one zero, their energies agreed within 0.13 meV per atom in nine of ten, but about one magnetic run in fifty ended in another state."}, "notes": ["The moments are spins alone, and a site's is that within a sphere whose radius is about 0.4 of its atom's shortest bond.", "A label such as Y1 counts that element's sites, in the structure's order.", "Plain r²SCAN's moments in the antiferromagnetic metals that we tested were about right where the measured ones are large, but 1 to 2 μB too high where those are about 2 μB or less. Plain r²SCAN also gives moments, small or large, to many metals that have no magnetic order."], "caution": "Some of these results are doubtful; see the notes after them.", "values": {"magnetic_order": "antiferromagnetic", "kind_of_order_is_decided_in_this_method": true, "net_moment_μB_per_formula_unit": 0.0, "site_moments_μB": {"Y1": [0.08, -0.08], "Y2": [0.16, -0.16], "Y3": [0.03, -0.03], "Co1": [1.52, -1.52], "Co2": [1.09, -1.09], "Co3": [1.15, -1.15]}, "list_of_orders": [{"order": "the ground state's order (spins opposed in none of the Co3–Co3 pairs at 2.17 Å, none of the Co1–Co2 pairs at 3.64 Å, none of the Co2–Co3 pairs at 4.01 Å and all of the Co1–Co3 pairs at 4.84 Å)", "energy_meV_per_magnetic_atom": -14.1}, {"order": "spins opposed in none of the Co3–Co3 pairs at 2.17 Å, none of the Co1–Co2 pairs at 3.64 Å, all of the Co2–Co3 pairs at 4.01 Å and all of the Co1–Co3 pairs at 4.84 Å", "energy_meV_per_magnetic_atom": -3.5}, {"order": "parallel spins on Co1, Co2 and Co3", "energy_meV_per_magnetic_atom": 0}, {"order": "spins opposed in all of the Co3–Co3 pairs at 2.17 Å, none of the Co1–Co2 pairs at 3.64 Å, all of the Co2–Co3 pairs at 4.01 Å and half of the Co1–Co3 pairs at 4.84 Å (0.2 to 1.5 μB on Co)", "energy_meV_per_magnetic_atom": 7.1}]}, "structure": {"cell": {"a": 9.521, "b": 9.422, "c": 9.897}, "sites": [["Y", "8l", 0, 0.2994, 0.3172], ["Y", "8m", 0.195, 0, 0.2172], ["Y", "8n", 0.1833, 0.2872, 0], ["Co", "2a", 0, 0, 0], ["Co", "4e", 0.3819, 0, 0], ["Co", "4j", 0.5, 0, 0.3912], ["Al", "2c", 0.5, 0.5, 0]], "relaxed_in": "r²SCAN", "starting_structure": "a calculated one from the Alexandria database"}, "ground_state": {"method": "r²SCAN", "program": "dft", "energy_above_hull_meV_per_atom": 0}, "notes_on_the_results": {"notes": ["By their coarse meshes of k-points, the list's energies can be several meV off.", "Spins are parallel out to 4.03 Å, and opposed in all of the Co1–Co3 pairs at 4.83 Å and in none of the Co1–Co2 pairs at 5.89 Å. The spins form alternating (010) layers, 4.7 Å apart.", "This is the lowest state found from 23 collinear starts. The list's distances and energies, per Co, are from rougher runs with fewer k-points, on the structure relaxed from parallel spins. With the two compared states relaxed and with the full k-points, this state lies 16.1 meV per Co below the state whose large Co spins are parallel. The list leaves out further states, from +8.5 up."]}}